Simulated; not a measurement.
{"formula": "La3Zn3Ga2", "space_group": "Cmcm", "property": "Bader charges", "method": {"name": "r²SCAN, with Bader's analysis of the density", "program": "our DFT code", "known_error": "In our tests on over 100 crystals, our DFT code's and VASP's mean charges of an element differed by 0.01 e in the median, and by about 0.3 e at most, in perchlorates, where our DFT code's match a calculation with all the electrons."}, "notes": ["Sites are numbered by element in the order of the structure's list, and are given only where an element's atoms differ by 0.05 e or more.", "A Bader charge is not an oxidation state: in a salt it's usually smaller, and in an alloy it also counts how the atoms share the space.", "Our own script averages the atoms' charges, and gives any maximum of the density on a bond between two like atoms of a non-metal or metalloid to those atoms.", "Electrons between the atoms, as in an electride, count as an atom's unless the density has a maximum there."], "values": {"mean_charges_e": {"La": 1.28, "Zn": -0.68, "Ga": -0.9}, "charges_of_unlike_sites_e": {"La1": 1.22, "La2": 1.31, "Zn1": -1.0, "Zn2": -0.52}, "mean_basin_volumes_Å3": {"La": 25.2, "Zn": 22.2, "Ga": 23.7}}, "structure": {"cell": {"a": 4.591, "b": 10.87, "c": 15.211}, "sites": [["La", "4c", 0, 0.1091, 0.25], ["La", "8f", 0, 0.3966, 0.1035], ["Zn", "4c", 0, 0.8154, 0.25], ["Zn", "8f", 0, 0.1153, 0.0347], ["Ga", "8f", 0, 0.3036, 0.6009]], "relaxed_in": "r²SCAN", "starting_structure": "a calculated one from the Alexandria database"}, "ground_state": {"method": "r²SCAN", "program": "our DFT code", "energy_above_hull_meV_per_atom": 26, "magnetic_order": "none"}, "run_times": {"this_property": ["Our DFT code, r²SCAN single point with Bader charges (16 atoms, 288 k-points): 27 s on 16 vCPUs (AMD EPYC)."]}}